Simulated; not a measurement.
{"series": "Ions by the loss of Me from GeMeₙ(vinyl), in the gas", "what_changes": "the number of Me ligands, n", "about": "These values are gathered from the members' own records, and the series may have further members that aren't given here. A pair of members is compared in the methods that have both. The methods disagree on it if two put it in opposite orders, each by more than any stated margin, and it's otherwise too close to tell if one is within that margin. Signs are counted likewise. A percentage is null where the mean size is within the margin. Agreement between methods doesn't show that they're right.", "quantities": [{"quantity": "the threshold at 0 K of dissociative attachment, with the electron on what is lost, in eV", "methods_and_checks": ["A threshold is the least energy that an electron has to bring for the parts at rest, with no barrier or resonance calculated, and a negative one means that the step gives out energy. Single points in PySCF, in a triple-zeta basis with diffuse functions (quadruple zeta for CCSD(T)), on ωB97X-D3(BJ) structures, with a shared spin–orbit shift and, unless the value is vertical, zero-point energy. A member may never have been made. Each ion has the lowest form that any start reached. Other isomers weren't searched for, and may lie lower. Thresholds of attachment aren't checked against measurements."], "members": [{"member": "e⁻ + GeMe(vinyl) → Ge(vinyl) + CH3⁻", "ωB97M-V": 2.73, "PBE0-D3(BJ)": 2.78, "r²SCAN-D4": 2.68, "B2GP-PLYP-D3(BJ)": 2.78, "CCSD(T)": 2.73}, {"member": "e⁻ + GeMe2(vinyl) → GeMe(vinyl) + CH3⁻", "ωB97M-V": 1.89, "PBE0-D3(BJ)": 2.14, "r²SCAN-D4": 2.14, "B2GP-PLYP-D3(BJ)": 2.01, "CCSD(T)": 1.95}, {"member": "e⁻ + GeMe3(vinyl) → GeMe2(vinyl) + CH3⁻", "ωB97M-V": 3.33, "PBE0-D3(BJ)": 3.34, "r²SCAN-D4": 3.21, "B2GP-PLYP-D3(BJ)": 3.39, "CCSD(T)": 3.37}], "agreement": {"margin": 0.05, "all methods": {"on_each_member's_sign": {"agree": 3, "disagree": 0}, "on_each_pair's_order": {"agree": 3, "disagree": 0}}, "PBE0-D3(BJ) against ωB97M-V": {"on_each_member's_sign": {"agree": 3, "disagree": 0}, "on_each_pair's_order": {"agree": 3, "disagree": 0}, "mean_difference": 0.103, "mean_absolute_difference_as_percent_of_the_mean_size": 3.9, "mean_absolute_difference_in_changes_between_members_as_percent_of_their_mean_size": 16.7}, "r²SCAN-D4 against ωB97M-V": {"on_each_member's_sign": {"agree": 3, "disagree": 0}, "on_each_pair's_order": {"agree": 3, "disagree": 0}, "mean_difference": 0.0267, "mean_absolute_difference_as_percent_of_the_mean_size": 5.3, "mean_absolute_difference_in_changes_between_members_as_percent_of_their_mean_size": 25.7}, "B2GP-PLYP-D3(BJ) against ωB97M-V": {"on_each_member's_sign": {"agree": 3, "disagree": 0}, "on_each_pair's_order": {"agree": 3, "disagree": 0}, "mean_difference": 0.0767, "mean_absolute_difference_as_percent_of_the_mean_size": 2.9, "mean_absolute_difference_in_changes_between_members_as_percent_of_their_mean_size": 4.9}, "CCSD(T) against ωB97M-V": {"on_each_member's_sign": {"agree": 3, "disagree": 0}, "on_each_pair's_order": {"agree": 3, "disagree": 0}, "mean_difference": 0.0333, "mean_absolute_difference_as_percent_of_the_mean_size": 1.3, "mean_absolute_difference_in_changes_between_members_as_percent_of_their_mean_size": 4.2}}}, {"quantity": "the threshold at 0 K of dissociative ionisation, in eV", "methods_and_checks": ["A threshold is the least energy that an electron has to bring for the parts at rest, with no barrier or resonance calculated, and a negative one means that the step gives out energy. Single points in PySCF, in a triple-zeta basis with diffuse functions (quadruple zeta for CCSD(T)), on ωB97X-D3(BJ) structures, with a shared spin–orbit shift and, unless the value is vertical, zero-point energy. A member may never have been made. Each ion has the lowest form that any start reached. Other isomers weren't searched for, and may lie lower. The check that follows covers only the members that are marked as within it. On 16 measured thresholds of dissociative ionisation (of halomethanes, three hydrides and three carbonyls), ωB97M-V is off by a mean of 0.25 eV (2.1%), which passes the limit of 3% that was set beforehand, as do its trends."], "members": [{"member": "e⁻ + GeMe(vinyl) → Ge(vinyl)⁺ + CH3 + 2 e⁻", "ωB97M-V": 9.52, "PBE0-D3(BJ)": 9.57, "r²SCAN-D4": 9.5, "B2GP-PLYP-D3(BJ)": 9.53, "CCSD(T)": 9.64}, {"member": "e⁻ + GeMe2(vinyl) → GeMe(vinyl)⁺ + CH3 + 2 e⁻", "ωB97M-V": 9.78, "PBE0-D3(BJ)": 9.78, "r²SCAN-D4": 9.71, "B2GP-PLYP-D3(BJ)": 9.75, "CCSD(T)": 9.95}, {"member": "e⁻ + GeMe3(vinyl) → GeMe2(vinyl)⁺ + CH3 + 2 e⁻", "ωB97M-V": 9.56, "PBE0-D3(BJ)": 9.48, "r²SCAN-D4": 9.39, "B2GP-PLYP-D3(BJ)": 9.5, "CCSD(T)": 9.68}], "agreement": {"margin": 0.05, "all methods": {"on_each_member's_sign": {"agree": 3, "disagree": 0}, "on_each_pair's_order": {"agree": 2, "disagree": 0, "too_close_to_tell": 1}}, "PBE0-D3(BJ) against ωB97M-V": {"on_each_member's_sign": {"agree": 3, "disagree": 0}, "on_each_pair's_order": {"agree": 2, "disagree": 0, "too_close_to_tell": 1}, "mean_difference": -0.01, "mean_absolute_difference_as_percent_of_the_mean_size": 0.5, "mean_absolute_difference_in_changes_between_members_as_percent_of_their_mean_size": 50.0}, "r²SCAN-D4 against ωB97M-V": {"on_each_member's_sign": {"agree": 3, "disagree": 0}, "on_each_pair's_order": {"agree": 2, "disagree": 0, "too_close_to_tell": 1}, "mean_difference": -0.0867, "mean_absolute_difference_as_percent_of_the_mean_size": 0.9, "mean_absolute_difference_in_changes_between_members_as_percent_of_their_mean_size": 57.7}, "B2GP-PLYP-D3(BJ) against ωB97M-V": {"on_each_member's_sign": {"agree": 3, "disagree": 0}, "on_each_pair's_order": {"agree": 2, "disagree": 0, "too_close_to_tell": 1}, "mean_difference": -0.0267, "mean_absolute_difference_as_percent_of_the_mean_size": 0.3, "mean_absolute_difference_in_changes_between_members_as_percent_of_their_mean_size": 26.9}, "CCSD(T) against ωB97M-V": {"on_each_member's_sign": {"agree": 3, "disagree": 0}, "on_each_pair's_order": {"agree": 2, "disagree": 0, "too_close_to_tell": 1}, "mean_difference": 0.137, "mean_absolute_difference_as_percent_of_the_mean_size": 1.4, "mean_absolute_difference_in_changes_between_members_as_percent_of_their_mean_size": 19.2}}}, {"quantity": "the threshold at 0 K of dissociative attachment, with the electron on what remains, in eV", "methods_and_checks": ["A threshold is the least energy that an electron has to bring for the parts at rest, with no barrier or resonance calculated, and a negative one means that the step gives out energy. Single points in PySCF, in a triple-zeta basis with diffuse functions (quadruple zeta for CCSD(T)), on ωB97X-D3(BJ) structures, with a shared spin–orbit shift and, unless the value is vertical, zero-point energy. A member may never have been made. Each ion has the lowest form that any start reached. Other isomers weren't searched for, and may lie lower. Thresholds of attachment aren't checked against measurements."], "members": [{"member": "e⁻ + GeMe(vinyl) → Ge(vinyl)⁻ + CH3", "ωB97M-V": 1.8, "PBE0-D3(BJ)": 1.58, "r²SCAN-D4": 1.3, "B2GP-PLYP-D3(BJ)": 1.74, "CCSD(T)": 1.7}, {"member": "e⁻ + GeMe2(vinyl) → GeMe(vinyl)⁻ + CH3", "ωB97M-V": 1.25, "PBE0-D3(BJ)": 1.24, "r²SCAN-D4": 1.04, "B2GP-PLYP-D3(BJ)": 1.25, "CCSD(T)": 1.23}, {"member": "e⁻ + GeMe3(vinyl) → GeMe2(vinyl)⁻ + CH3", "ωB97M-V": 2.04, "PBE0-D3(BJ)": 2.04, "r²SCAN-D4": 1.81, "B2GP-PLYP-D3(BJ)": 2.05, "CCSD(T)": 2.04}], "agreement": {"margin": 0.05, "all methods": {"on_each_member's_sign": {"agree": 3, "disagree": 0}, "on_each_pair's_order": {"agree": 3, "disagree": 0}}, "PBE0-D3(BJ) against ωB97M-V": {"on_each_member's_sign": {"agree": 3, "disagree": 0}, "on_each_pair's_order": {"agree": 3, "disagree": 0}, "mean_difference": -0.0767, "mean_absolute_difference_as_percent_of_the_mean_size": 4.5, "mean_absolute_difference_in_changes_between_members_as_percent_of_their_mean_size": 27.8}, "r²SCAN-D4 against ωB97M-V": {"on_each_member's_sign": {"agree": 3, "disagree": 0}, "on_each_pair's_order": {"agree": 3, "disagree": 0}, "mean_difference": -0.313, "mean_absolute_difference_as_percent_of_the_mean_size": 18.5, "mean_absolute_difference_in_changes_between_members_as_percent_of_their_mean_size": 36.7}, "B2GP-PLYP-D3(BJ) against ωB97M-V": {"on_each_member's_sign": {"agree": 3, "disagree": 0}, "on_each_pair's_order": {"agree": 3, "disagree": 0}, "mean_difference": -0.0167, "mean_absolute_difference_as_percent_of_the_mean_size": 1.4, "mean_absolute_difference_in_changes_between_members_as_percent_of_their_mean_size": 8.9}, "CCSD(T) against ωB97M-V": {"on_each_member's_sign": {"agree": 3, "disagree": 0}, "on_each_pair's_order": {"agree": 3, "disagree": 0}, "mean_difference": -0.04, "mean_absolute_difference_as_percent_of_the_mean_size": 2.4, "mean_absolute_difference_in_changes_between_members_as_percent_of_their_mean_size": 12.7}}}]}